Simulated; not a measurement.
{"formula": "CoTe2", "space_group": "Pnnm", "property": "phonon-limited electrical resistivity", "method": {"name": "An attempt at harmonic phonons and their coupling to the electrons by linear response in r²SCAN, without spin–orbit coupling, and then at the Boltzmann equation, whose result our own script scales to the converged plasma energy", "program": "dft", "known_error": "In our tests it gave 0.35 to 1.6 times the measured resistivities of 37 compounds, and typically 0.85 times."}, "notes": ["Spin fluctuations are left out, and if they are strong here they would add to the resistivity.", "The remaining notes are on the crystal's structure and ground state.", "r²SCAN can give a metal moments that are too large, or that the real one lacks, and can choose the wrong order."], "caution": "Some of these results are doubtful; see the notes after them.", "values": {"resistivity_300K_microohm_cm": null}, "structure": {"cell": {"a": 5.328, "b": 6.398, "c": 3.938}, "sites": [["Co", "2a", 0, 0, 0], ["Te", "4g", 0.2197, 0.3657, 0]], "relaxed_in": "r²SCAN", "starting_structure": "a measured one from the Crystallography Open Database"}, "ground_state": {"method": "r²SCAN", "program": "dft", "energy_above_hull_meV_per_atom": 0, "magnetic_order": "ferromagnetic"}, "notes_on_the_results": {"notes": ["No value is given. The ground state has moments, which a run in PBEsol didn't keep, and this calculation is of the crystal without them.", "The run for the linear response has 4.0 times as many states at the Fermi level as the ground state's, so its coupling could be that of another state. Relaxed again, its volume is 2.8% smaller. The run's numbers follow all the same. They may be far off.", "The DFT code relaxed the crystal again in r²SCAN, where its volume is 2.8% smaller. Linear response gave its harmonic phonons and their coupling to the electrons, on a mesh that stands for a supercell 12 Å wide. The electrons' smearing of 0.4 eV, with which the phonons were calculated, can hide a weak charge-density wave. For the sums over the Fermi surface, the phonons and their coupling were interpolated onto a much denser mesh.", "By the Boltzmann equation, phonons give a perfect crystal 36.7 μΩ cm at 300 K, as the inverse of its mean conductivity. It is 31.1 along a, 35.0 along b and 47.7 along c.", "Carriers, in r²SCAN: a plasma energy of 3.76 eV, 1.01 states per eV per atom at the Fermi level, and a root mean square speed of 0.34 × 10⁶ m/s. The plasma energy is a root mean square over directions. It is 4.10 along a, 3.82 along b and 3.33 along c. The density of states is averaged over much less than 0.1 eV, and a mean over that range differs from it.", "Scattering: λ = 0.46, and λ_tr = 0.46 with each collision counted by how much it turns the current. Half of λ_tr comes from phonons under 15.7 meV. The lifetime, by Drude's formula, is 9.40 fs.", "In μΩ cm, the resistivity is 1207 λ_tr over the square of the plasma energy in eV, times 0.96 for how fully 300 K excites the phonons, and times 0.97 for the rest: the current favours the states that scatter least, and the bands change within kT of the Fermi level. With only the temperature and the phonons' excitation changed, as in Ziman's formula, it rises by 0.358% per K at 300 K, and falls to 6.00 μΩ cm at 77 K, where that formula errs high. Half of the resistivity at 77 K comes from phonons under 13.4 meV.", "The mean free path, weighted by the current, is 4.02 nm. A square wire 8 nm wide along a, the best of three directions at right angles, would have 44.8 μΩ cm, if its walls scatter every electron diffusely. Wires in other directions may differ: in our two tests on cubic metals, they gave up to 7% more in NiAl, and about twice as much in ReO₃.", "By Drude's formula, the resistivity is scaled from the plasma energy on the Fermi surface's mesh to the converged one. The mean free path isn't scaled, and its change with the mesh isn't given. With an eighth of the points on the mesh for the Fermi surface, the resistivity comes out within 1%, and the wire's differs by 1%. The full mesh's density of states is within 3% of the converged one. The phonons' own mesh wasn't refined. At q = (0, 0, 0.5), q = (0, 0.5, 0), q = (0, 0.5, 0.5), q = (0.5, 0, 0.5), q = (0.5, 0.5, 0) and q = (0.5, 0.5, 0.5) in the reciprocal axes of the cell that is given, where a distortion would double the primitive cell, the phonons are merely interpolated, so an instability there could be missed."]}, "run_times": {"this_property": ["r²SCAN single point, 2 runs (6 atoms): 4 s (72 k-points) and 17 s (672 k-points) on 4 vCPUs.", "r²SCAN relaxation (6 atoms, 280 k-points, 6 steps): 23 s on 4 vCPUs (AMD EPYC).", "r²SCAN DFPT electron–phonon coupling with its ground state, Boltzmann resistivity and Eliashberg equations (6 atoms, 324 k-points, 12-point q-mesh, 6,144-point fine k- and q-mesh): 22 min on 60 vCPUs (Intel Xeon).", "Together these used 22 vCPU-hours."]}}